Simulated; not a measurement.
{"formula": "Zn2SnO4", "space_group": "Imma", "property": "relaxed structure and formation energy", "method": {"name": "r²SCAN", "program": "dft", "known_error": "On oxides and halides in our tests, it missed measured formation enthalpies by 0.07 eV per atom and volumes by 1% on average. Its competing phases and elements may have used one too. Put on one zero, their energies agreed within 0.13 meV per atom in nine of ten, but about one magnetic run in fifty ended in another state."}, "notes": ["A learned potential took the relaxation's first steps, and DFT finished it. No distortion of lower symmetry was looked for, except any that an order of spins or orbitals brings, so the crystal may be unstable against one.", "The values with spin–orbit coupling rest on a further run, with no atom moved. All the others leave it out.", "The hull is built from a list of measured and predicted phases of these elements, in the same method. Most of those were relaxed by a learned potential and then loosely by DFT, which in a few left the potential's cell as it was.", "A label such as Zn1 counts that element's sites, in the structure's order.", "The formation energy is relative to hcp Zn, grey Sn and O₂ molecules.", "The relaxed crystal is itself among the listed phases, one from the Materials Project.", "The gap of an oxide of Zn, Cd, In or tetravalent Sn in r²SCAN is often half the real one."], "structure": {"cell": {"a": 5.996, "b": 6.236, "c": 8.672}, "sites": [["Zn", "4c", 0.25, 0.25, 0.25], ["Zn", "4e", 0, 0.25, 0.641], ["Sn", "4a", 0, 0, 0], ["O", "8h", 0, 0.0168, 0.2348], ["O", "8i", 0.2332, 0.25, 0.0008]], "relaxed_in": "r²SCAN", "before_relaxation": {"source": "a calculated one from the Materials Project", "space_group": "Imma", "cell": {"a": 6.006, "b": 6.25, "c": 8.682}, "sites": [["Zn", "4c", 0.25, 0.25, 0.25], ["Zn", "4e", 0, 0.25, 0.6413], ["Sn", "4a", 0, 0, 0], ["O", "8h", 0, 0.0171, 0.235], ["O", "8i", 0.2332, 0.25, 0.0006]]}}, "values": {"formation_energy_eV_per_atom": -1.717, "energy_above_hull_meV_per_atom": 19, "cohesive_energy_eV_per_atom": 4.23, "band_gap_eV": 1.58, "gap_is_direct": true, "least_direct_gap_eV": 1.58, "density_g_per_cm3": 6.42, "volume_Å3_per_atom": 11.58, "magnetic_order": "none", "formation_energy_with_spin_orbit_eV_per_atom": -1.714, "band_gap_with_spin_orbit_eV": 1.59, "least_direct_gap_with_spin_orbit_eV": 1.59, "dimensions_of_bonding": 3, "is_polar": false, "nearest_neighbours_Å": {"Zn–O": 1.98, "Sn–O": 2.04}, "neighbours": {"Zn1": "6 O (4 at 2.09 and 2 at 2.16 Å) [ZnO₆ octahedron, angles 84 to 96°]", "Zn2": "4 O (2 at 1.98 and 2 at 2.02 Å) [ZnO₄ tetrahedron, angles 105 to 114°]", "Sn": "6 O (2 at 2.04 and 4 at 2.09 Å) [SnO₆ octahedron, angles 84 to 96°]", "O1": "3 Zn (1 at 1.98 and 2 at 2.09 Å) and 1 Sn at 2.04 Å", "O2": "2 Zn at 2.02 and 2.16 Å and 2 Sn at 2.09 Å"}, "shortest_distances_of_other_pairs_Å": {"Zn–Zn": 3.0, "Zn–Sn": 3.06, "Sn–Sn": 3.12}, "lowest_mixture_of_other_formulas": [{"formula": "ZnO", "space_group": "P6_3mc", "share_of_atoms": 0.571, "formation_energy_eV_per_atom": -1.636, "structure_is_from": "the Materials Project"}, {"formula": "SnO2", "space_group": "P4_2/mnm", "share_of_atoms": 0.429, "formation_energy_eV_per_atom": -1.869, "structure_is_from": "the Materials Project"}], "energy_above_that_mixture_meV_per_atom": 19}, "measured": ["Measured on Zn2SnO4 (spinel, Fd-3m): density 6.393 g/cm³ (X-ray density)."], "notes_on_the_results": {"notes": ["Through its 6 O, Zn1 shares edges with 2 Zn and 4 Sn, and corners with 6 Zn (Zn–O–Zn 123 to 125°). Through its 4 O, Zn2 shares corners with 6 Zn (Zn–O–Zn 123 to 125°) and 6 Sn. Through its 6 O, Sn shares edges with 4 Zn and 2 Sn, and corners with 6 Zn.", "Learned potentials relaxed some other structures of this formula and put them higher, and DFT didn't calculate them, so one may still be lower. The nearest are in space groups Cmmm and Fd-3m, and are estimated to lie about 35 and 100 meV per atom higher.", "No moments survive from a start with parallel spins.", "The band gap is direct, at Γ."]}, "run_times": {"relaxation_and_ground_state": ["The learned potential PET-MAD, first guess at the structure, which DFT may not use (14 atoms): 12 s on 4 vCPUs (Intel Xeon).", "r²SCAN single point, 3 runs (14 atoms): from 8 s (288 k-points) to 30 s (4×4×4 k-mesh, spin-polarised) on 4 vCPUs, summing to 47 s.", "r²SCAN relaxation (14 atoms, 4×4×4 k-mesh, 4 steps): 11 s on 4 vCPUs (Intel Xeon Platinum 8488C).", "r²SCAN single point with band energies, 2 runs (14 atoms, 4×4×4 k-mesh): 11 s (bands at 4 k-points) and 15 s (bands at 92 k-points) on 4 vCPUs (Intel Xeon).", "r²SCAN+SOC single point with band energies (14 atoms, 48 k-points, bands at 10 k-points): 19 s on 4 vCPUs (Intel Xeon 6975P-C).", "Together these used 7.7 vCPU-minutes."]}}